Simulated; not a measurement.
{"property": "adsorption energy", "adsorbate": "Ti(OiPr)4", "adsorbate_name": "tetraisopropoxotitanium", "adsorbate_formula": "C12H28O4Ti", "surface": "bare Pd(111)", "series": ["Adsorption of compounds of Ti on bare Pd(111), changing the ligands", "Adsorption of Ti(OiPr)4 on the close-packed faces of bare metals, changing the metal"], "definition": "The energy of the slab with one adsorbate, less those of the relaxed clean slab and the free adsorbate, so that a negative one means binding. It has no zero-point, thermal or spin–orbit term.", "method": "Plane-wave PAW DFT, with a dipole correction and Gaussian smearing of 0.2 eV, extrapolated to none. r²SCAN+rVV10 relaxed the slabs at a cutoff of 570 eV with a shifted 2×2 mesh, and their energies are single points with a shifted 3×3 mesh. rev-vdW-DF2 and vdW-DF2 each relaxed the lowest structure and its references again, with no search of its own (so a looser form may be lower in it) and with the slab scaled to its own lattice, at 510 eV (570 for vdW-DF2). The free adsorbate is in a box, at Γ with 0.01 eV of smearing, relaxed from a conformer that the learned potential OrbMol chose. The DFT code's cutoffs are the middle of a smooth edge, and its single points have its search for lower electronic states. The slab's runs have no spin, though r²SCAN+rVV10 would lower the clean one's free energy at this smearing by 0.71 eV by making it magnetic, which is probably an artefact.", "slab": "The slab was cut from the bulk crystal, with 4 atomic layers. The lowest 2 are held at the bulk's places. Its pattern was then repeated in a wider cell. Its cell has 100 Pd, and one adsorbate on one side, which is 0.61 per nm².", "search": "The learned potential PET-MAD with D3 and another learned potential proposed poses from 240 starts and 48 further moves. DFT took a few steps in 10 trials, and went on to relax 4. The search was for the whole molecule, and didn't look for its reactions, whose products may lie much lower. Starts were put in contact, so a barrier may lie between the gas and a structure here.", "known_errors": "Against 16 measured energies of NH₃ and small organic molecules on Cu, Ag, Au and Pt, r²SCAN+rVV10 failed our check. It missed them by 0.22 eV on average (31% of their mean), always binding too strongly, and changes between like cases by 0.22 eV (42%). The other methods' errors in the energies were 11% in rev-vdW-DF2, 34% in vdW-DF2 and 55% in RPBE (4 cases). None of those adsorbates had Ti. Against the RPA on its own structures, on Cu, Ru, Mo and TiN, r²SCAN+rVV10 bound molecules more strongly by 0.42 eV on average (44%, in 38 cases), and atoms and radicals by 0.45 eV (12%, in 17). rev-vdW-DF2 did so by 21% and 13%. In 70 random cases, two searches that were at least as thorough as this one differed by over 0.05 eV in five (by up to 1.2 eV, or about 50%), and in a sixth only one of them found a minimum with the molecule whole. So a lower structure is missed in a few per cent or more. In 25 cases, 1.3 to 2 times the area moved the energy by 0.02 eV on average (1%), and 0.19 at most. On ten metallic faces two more held layers moved CO's and O's energies by 0.06 eV on average (2%), and by 0.13 at most.", "adsorption_energy_eV": {"r²SCAN+rVV10": -2.52, "rev-vdW-DF2": -1.9, "vdW-DF2": -1.4}, "agreement": "The 3 functionals agree on the sign. They span 1.12 eV, or 44% of r²SCAN+rVV10's value.", "log10_of_the_desorption_rate_per_s": {"about": "Only an estimate, which takes the binding energy for the barrier. Its prefactor of 1e16 per second is assumed, and could be off by two or three powers of ten. Each 0.1 eV of error in the energy is about another, and r²SCAN+rVV10 mostly binds too strongly, so the true rate is probably higher, and may lie outside the range. A reaction may come first.", "150 °C": {"r²SCAN+rVV10": -14, "range_over_the_functionals": [-14, -1]}, "300 °C": {"r²SCAN+rVV10": -6, "range_over_the_functionals": [-6, 4]}}, "in_r²SCAN+rVV10": {"geometry": {"about": "A bond here is a distance within 0.4 Å of the sum of two covalent radii, or 0.3 Å with H.", "binding": "3 of its O are each bonded to 1 Pd of the surface.", "bonds_to_the_surface": {"adsorbate O (which had bonds to 1 C and 1 Ti) to surface Pd": {"ang": [2.23, 2.23, 2.25], "bond_index_ICOBI": [0.15, 0.16, 0.15]}}, "height_of_its_lowest_O_over_the_outermost_Pd_ang": 2.27, "its_most_changed_bonds_free_and_adsorbed_ang": {"Ti–O": [[1.801, 1.857], [1.814, 1.866], [1.806, 1.848], [1.796, 1.784]], "C–O": [[1.413, 1.438], [1.412, 1.436], [1.413, 1.434], [1.41, 1.413]], "C–H": [[1.099, 1.116], [1.093, 1.109], [1.092, 1.107], [1.099, 1.11]]}, "largest_move_in_the_slab_but_for_H_ang": {"Pd": 0.11}, "shortest_distance_to_its_periodic_images_ang": 4.94}, "parts_of_the_energy_eV": {"straining_the_slab": 0.08, "straining_the_adsorbate": 0.47, "between_its_periodic_images_without_the_slab": -0.01, "joining_the_two_in_those_shapes": -3.06}, "rVV10's_term_within_the_whole_eV": -1.33, "bader_charges_e": {"net_on_the_adsorbate's_atoms": 0.08, "at_its_closest_bonds_before_and_after": {"adsorbate O (which had bonds to 1 C and 1 Ti)": [-1.17, -1.13], "surface Pd": [-0.03, 0.06]}}, "dipole_of_the_free_adsorbate_debye": 1.78, "work_function_clean_and_covered_eV": [5.32, 3.78], "d_band_centre_of_the_clean_site_from_the_fermi_level_eV": {"Pd": -1.82}, "other_relaxed_structures": [{"binding": "3 of its O are each bonded to 1 Pd of the surface.", "closest_bonds": ["adsorbate O (which had bonds to 1 C and 1 Ti) to surface Pd, 2.23 Å", "adsorbate O (which had bonds to 1 C and 1 Ti) to surface Pd, 2.25 Å"], "energy_from_the_same_zero_eV": -2.49}], "structure": {"about": "In Å, from the slab's nearest atom, with z along the outward normal.", "cell_ang": [[13.755, 0.0, 0.0], [-6.877, 11.912, 0.0], [0.0, 0.0, 31.0]], "adsorbate": ["Ti 4.09 0.82 2.68", "C 4.08 -1.07 6.00", "C 3.84 0.42 5.80", "C 4.71 1.26 6.72", "O 4.10 0.78 4.46", "H 3.53 -1.65 5.25", "H 5.14 -1.31 5.91", "H 3.74 -1.38 6.99", "H 2.79 0.64 6.00", "H 5.77 1.06 6.53", "H 4.53 2.33 6.56", "H 4.50 1.02 7.76", "C 6.59 -2.19 3.23", "C 6.63 -0.68 3.30", "C 8.00 -0.10 3.05", "O 5.67 -0.12 2.40", "H 5.58 -2.57 3.38", "H 6.94 -2.53 2.24", "H 7.26 -2.63 3.97", "H 6.30 -0.35 4.30", "H 7.98 0.99 2.99", "H 8.70 -0.41 3.83", "H 8.42 -0.50 2.10", "C 6.08 3.55 3.51", "C 4.70 3.82 2.96", "C 3.68 4.30 3.97", "O 4.18 2.63 2.32", "H 6.51 4.46 3.92", "H 6.04 2.79 4.30", "H 6.74 3.20 2.71", "H 4.78 4.57 2.15", "H 3.54 3.55 4.75", "H 2.73 4.50 3.48", "H 4.03 5.23 4.44", "C 0.87 1.48 3.41", "C 1.13 0.09 2.87", "C 0.89 -1.04 3.84", "O 2.46 -0.01 2.33", "H -0.18 1.57 3.72", "H 1.06 2.23 2.64", "H 1.51 1.69 4.28", "H 0.44 -0.07 2.00", "H -0.17 -1.07 4.12", "H 1.15 -1.99 3.38", "H 1.48 -0.91 4.75"], "nearest_atoms_of_the_slab": ["Pd 0.00 0.00 0.00", "Pd 8.33 0.00 0.03", "Pd 6.93 -2.42 0.03", "Pd 4.16 2.42 0.11", "Pd 2.76 -0.02 0.12", "Pd 5.58 -0.02 0.15", "Pd 5.55 4.80 0.02", "Pd 1.39 2.41 0.03", "Pd 6.94 2.40 0.04", "Pd 2.77 4.80 0.03", "Pd 9.68 -2.39 0.05", "Pd 1.40 -2.41 0.04", "Pd 11.04 0.00 0.04", "Pd 4.16 7.16 0.05", "Pd 8.29 -4.77 0.05", "Pd 5.54 -4.78 0.05", "Pd 8.30 4.77 0.05", "Pd -1.34 -2.39 0.05", "Pd -1.35 2.40 0.05", "Pd 4.16 -2.41 0.04", "Pd 9.68 2.40 0.05", "Pd 0.03 4.77 0.05"]}}, "as_the_other_functionals_relaxed_it": {"rev-vdW-DF2": {"lattice_longer_by_percent": 0.6, "bond_from_its_O_to_Pd_ang": 2.27}, "vdW-DF2": {"lattice_longer_by_percent": 5.1, "binding": "Its O is near enough to the surface's Pd for a long or partial bond.", "distance_from_its_O_to_Pd_ang": 2.54}}, "orbital_levels_from_the_vacuum_eV": {"about": "An empty level within 1.2 eV of the vacuum is left out.", "r²SCAN+rVV10": {"free_adsorbate": {"highest_filled": -6.15, "lowest_empty": -1.46}}}, "runs_below": "They are those on the slab with its adsorbate, and any that ran out of memory. The references' had like inputs, and are left out with their warnings. The first steps were stopped after six on purpose, which the DFT code can call a failure.", "run_times": ["relaxations with a learned potential, and not DFT (145 atoms): 53 s on one shared H100.", "search for poses with the learned potential PET-MAD-S 1.6.0 and D3 (145 atoms): 3,215 s on 16 vCPUs (AMD EPYC).", "run in the DFT code that needed more memory, 8 runs: 295 to 853 s each on 8 vCPUs (AMD EPYC, Intel Xeon).", "r²SCAN+rVV10 first steps from several poses in the DFT code, 3 runs (145 atoms): 877 to 5,184 s each on 16 vCPUs (AMD EPYC, Intel Xeon).", "r²SCAN+rVV10 relaxation, 4 runs (145 atoms): 207 to 1,666 s each on 16 vCPUs (AMD EPYC, Intel Xeon).", "r²SCAN+rVV10 single point, 3 runs (145 atoms): 639 to 940 s each on 32 vCPUs (AMD EPYC, Intel Xeon).", "rev-vdW-DF2 relaxation (145 atoms): 643 s on 16 vCPUs (Intel Xeon).", "rev-vdW-DF2 single point (145 atoms): 258 s on 32 vCPUs (Intel Xeon).", "vdW-DF2 relaxation (145 atoms): 1,515 s on 16 vCPUs (AMD EPYC).", "vdW-DF2 single point (145 atoms): 362 s on 32 vCPUs (Intel Xeon)."]}